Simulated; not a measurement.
{"formula": "YPdPtAl", "space_group": "P-3m1", "property": "optical response and colour of a metal", "method": {"name": "r²SCAN", "program": "dft", "known_error": "In our tests on 21 metals, its reflectance near 633 nm missed the measured one by 4 percentage points in the median, but by 19 to 28 in copper, TiN and AuAl₂, and in an earlier test by 38 in VN."}, "notes": ["The spectrum is that of independent particles, without local fields or spin–orbit coupling. The free electrons' damping isn't calculated, but taken as 0.1 eV. The transitions between bands are smeared by 0.1 eV, and their lifetimes, which would smooth peaks and dips, are left out.", "A reflectance is a flat surface's at normal incidence, and the colour is that of its mirror reflection in daylight. They and ε are means over polarisations. The film is free-standing and has that mean ε, and the sunlight is AM1.5G. The sphere is far smaller than the wavelength, and a value for a range is a mean over photon energy. The dip is the lowest clear local minimum from 390 to 750 nm, and its place is only rough.", "The lowest plasmon is taken as the first energy at which ε₁ rises through zero with an ε₂ under 2, or under 5 if that zero is sharp. The strongest peak of energy loss can lie far higher. Over 8 eV ε₁ often grazes zero, so the plasmon can be many eV wide, and another zero could have counted. Its energy hasn't been tested against measurement."], "values": {"unscreened_plasma_energy_of_free_electrons_eV": 4.8, "least_unscreened_plasma_energy_over_polarisations_eV": 3.65, "polarisation_of_plasmon_and_onset": "across c", "lowest_plasmon_eV": 13.22, "interband_onset_eV": null, "reflectance_percent": {"450 nm": 40, "550 nm": 48, "633 nm": 61, "650 nm": 63}, "permittivity_at_633_nm": {"ε1": -5.8, "ε2": 9.0}, "dip_in_reflectance": {"wavelength_nm": 490, "reflectance_percent": 37}, "interband_ε2": {"0.5 eV": 99, "0.75 eV": 50, "1 eV": 28, "1.25 eV": 17, "1.5 eV": 15, "2 eV": 8.5, "3 eV": 9.9, "5 eV": 5.8}, "plasmonic_quality_−ε1/ε2_at_633_nm": 0.65, "colour_CIELAB": {"L*": 75, "a*": 9, "b*": 11, "C*": 14}, "sunlight_absorbed_by_an_opaque_piece_percent": 37, "daylight_through_a_10_nm_film_percent": 45, "width_of_hyperbolic_range_eV": 0.0, "absorption_of_a_small_sphere_in_water_um2_per_um3": {"400 to 700 nm": 25, "700 to 1350 nm": 5.0}, "mean_interband_ε2_from_800_to_2500_nm": 36}, "structure": {"cell": {"a": 4.326, "c": 9.221}, "sites": [["Y", "2d", "1/3", "2/3", 0.2471], ["Pd", "2d", "1/3", "2/3", 0.5769], ["Pt", "2d", "1/3", "2/3", 0.9177], ["Al", "1a", 0, 0, 0], ["Al", "1b", 0, 0, 0.5]], "relaxed_in": "r²SCAN", "starting_structure": "a calculated one from the Open Quantum Materials Database"}, "ground_state": {"method": "r²SCAN", "program": "dft", "energy_above_hull_meV_per_atom": 26, "magnetic_order": "none"}, "notes_on_the_results": {"notes": ["The free electrons' plasma energy is 4.80 eV (5.3 across c and 3.6 along c). The plasmon is given for light polarised across c, where the crystal conducts best. That polarisation's ε₁ first rises through zero at 2.50 eV, but with an ε₂ of 6.9 that is too damped to count as a plasmon. The lowest zero that is sharp, or has little loss, is the plasmon at 13.22 eV.", "Up to 8 eV, the mean ε₂ of the transitions between bands has local peaks of 10 at 3.1 eV and 7.7 at 5.6 eV. For light polarised across c, the ε₂ of the transitions between bands is already over 1 at 0.3 eV, the lowest energy that is looked at, so no onset is given. A clear window, in which it stays under 1 just above the plasmon, is looked for only where the plasmon lies under 5 eV.", "At 633 nm, by axis, ε is −8.2 + 7.2i across c and −1.2 + 13i along c. Depending on the polarisation, it reflects 67% across c and 48% along c, a contrast of 19 points.", "Between 0.5 and 5 eV, a small sphere of it in water absorbs with its most prominent peak at 2.34 eV, where its cross-section for each volume is 32 μm² per μm³ and ε is −2.3 + 6.4i for the polarisation that absorbs most. By 5 eV that cross-section has risen further, to 57. The sphere's plasmon needs ε₁ near −3.5 and a small ε₂.", "From 5.66 eV to 6.75 eV, ε₁ is negative for one polarisation and positive for another, and that is the widest of several such stretches. But to count as hyperbolic it has to be larger in size than ε₂ in both, and no such range is 0.05 eV wide. Within that stretch it comes nearest at 5.93 eV, where ε is −1.9 + 6.4i across c and 1.4 + 4.7i along c."]}, "run_times": {"this_property": ["r²SCAN single point with independent-particle optics (8 atoms, 500 k-points, 126 bands, k·p interpolation between the k-points): 68 s on 4 vCPUs (AMD EPYC)."]}}